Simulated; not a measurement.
{"formula": "Mg5Pd2", "space_group": "P6_3/mmc", "property": "dilute substitutional solute", "of": {"solute": "Zr"}, "method": {"name": "r²SCAN supercell, relaxed in a fixed cell and corrected for its strain", "program": "dft", "known_error": "In pure non-magnetic metals, plain r²SCAN missed 22 measured heats of solution by 0.13 eV on average and up to 0.5, 32 changes of volume by 0.6 Å³ and up to 3.8, with transition metals' the worst, and 18 bindings with a vacancy by 0.07 eV and up to 0.2, and all three heats at saturation were 0.3 to 0.7 eV too high; no compound was checked."}, "notes": ["One atom of Zr took the place of one of Mg or Pd in a supercell of 84 atoms that repeats every 11.9 Å, and the atoms were relaxed in the fixed cell. Each of five unlike sites was calculated.", "An element's sites are numbered in the order in which the structure lists them."], "caution": "The crystal's structure or ground state is in some doubt; see the notes after the results.", "values": {"replaces": "Mg", "site": ["Mg", "12k", 0.1931, 0.3862, 0.0627], "heat_of_solution_from_its_element_eV": 0.32, "chemical_potential_of_the_replaced_atom_for_that_heat_from_its_element_eV": -0.11, "heat_of_solution_at_saturation_eV": 0.36, "change_of_volume_Å3_per_solute_atom": 4.8}, "structure": {"cell": {"a": 8.667, "c": 8.125}, "sites": [["Mg", "2a", 0, 0, 0], ["Mg", "6h", 0.5403, 0.0806, 0.25], ["Mg", "12k", 0.1931, 0.3862, 0.0627], ["Pd", "2c", "1/3", "2/3", 0.25], ["Pd", "6h", 0.8772, 0.7544, 0.25]], "relaxed_in": "r²SCAN", "starting_structure": "a measured one from the Crystallography Open Database"}, "ground_state": {"method": "r²SCAN", "program": "dft", "energy_above_hull_meV_per_atom": 0, "magnetic_order": "none"}, "notes_on_the_results": {"notes": ["Its heat of solution on Mg3 is 0.32 eV, counted from ω-Zr (space group P6/mmm, lower in r²SCAN than its usual form). That is for the growth of the host that favours the solute most, with a chemical potential, counted from the element at 0 K, of −0.11 eV for Mg, in equilibrium with solid Mg₂Pd from the Materials Project. The heat would be 0.41 eV on Mg1, 0.56 eV on Mg2, 1.31 eV on Pd2 and 2.73 eV on Pd1, in the growth that favours each. So those differences needn't be site preferences. The Zr prefers the site of Mg3 to that of Pd2 by 1.08 eV where the host is grown poorest in Mg, and the site of Mg3 to that of Pd2 by 0.95 eV where it is poorest in Pd. At saturation the heat on Mg3 is 0.36 eV, with chemical potentials, counted from the elements at 0 K, of −0.01 eV for Zr and −0.07 eV for Mg, in equilibrium with solid Mg₂₆Pd₇ (structure by analogy) and solid Zr₂Pd from the Materials Project. That heat depends on how stable solid Mg₂₆Pd₇ really is, for which only a predicted structure was used. The higher the heat at saturation, the less dissolves.", "With the Zr on Mg3, relaxing moves the nearest atoms: 4 Pd by 0.05 Å inwards on average; 4 Mg by 0.08 Å outwards on average. The Zr ends 0.10 Å off the site, and as nearest neighbours has 4 Pd at 2.61 to 2.80 Å and 4 Mg at 2.99 to 3.12 Å. By the cell's stress and the host's bulk modulus, each atom of Zr would swell the crystal by 4.8 Å³, or 26% of a mean atom's volume. The Zr has next to no moment.", "On Mg1 the Zr would change the volume by +8.9 Å³, has next to no moment, and has 6 Pd at 2.74 Å and 6 Mg at 3.03 Å. On Mg2 it would change the volume by +2.2 Å³, has next to no moment, and has 3 Pd at 2.75 to 2.93 Å and 10 Mg at 3.16 to 3.34 Å. On Pd2 it would change the volume by +20.1 Å³, has next to no moment, and has 2 Pd at 2.75 Å and 10 Mg at 2.83 to 3.11 Å. On Pd1 it would change the volume by +16.5 Å³, ends 1.05 Å off the site, has a moment of 0.13 μB, and has 9 Mg at 2.72 to 3.24 Å.", "No site between the atoms was calculated. Each cell was relaxed again after the Zr had been pushed 0.3 Å off its place, so that no symmetry could hold it. That lowered the cell's energy by 0.33 eV for the lone Zr on Pd1, and the results above are for that form. A lower form may still have been missed. Zero-point motion and the entropy of vibrations are left out.", "The remaining notes are on the crystal's structure and ground state.", "Learned potentials relaxed some other structures of this formula and put them higher, and DFT didn't calculate them, so one may still be lower."]}, "run_times": {"this_property": ["Choice of a supercell: 1 s on 16 vCPUs (Intel Xeon).", "r²SCAN single point, 15 runs: from 17 s (28 atoms, 324 k-points) to 27 min (84 atoms, 108 k-points, spin-polarised) on 16 vCPUs (AMD EPYC), summing to 75 min.", "r²SCAN relaxation in a fixed cell, 18 runs (84 atoms, 3×3×3 k-mesh): from 41 s (5 steps) to 24 min (spin-polarised, 14 steps) on 16 vCPUs, summing to 68 min.", "Together these used 38 vCPU-hours.", "Its runs, timed or not, include those on the perfect crystal, but not any shared ones behind its elements' energies and its competing phases."]}}